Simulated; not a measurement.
{"formula": "GdCuGa3", "space_group": "I4mm", "property": "magnetic ground state among collinear orders", "method": {"name": "r²SCAN", "program": "dft", "known_error": "On compounds whose moments are Gd's in our tests, it told rightly whether a magnet has a net moment or is an antiferromagnet in 74 of 88, and gave a net moment to 14 of the 68 antiferromagnets. Its competing phases and elements may have used one too. Put on one zero, their energies agreed within 0.13 meV per atom in nine of ten, but about one magnetic run in fifty ended in another state."}, "notes": ["The moments are spins alone, and a site's is that within a sphere whose radius is about 0.4 of its atom's shortest bond.", "r²SCAN can choose the wrong magnetic order in a metal."], "caution": "Some of these results are doubtful; see the notes after them.", "structure": {"cell": {"a": 4.109, "c": 10.532}, "sites": [["Gd", "2a", 0, 0, 0], ["Cu", "2a", 0, 0, 0.3712], ["Ga", "2a", 0, 0, 0.5936], ["Ga", "4b", 0, 0.5, 0.2491]], "relaxed_in": "r²SCAN", "starting_structure": "a calculated one from the Open Quantum Materials Database"}, "values": {"magnetic_order": "antiferromagnetic", "kind_of_order_is_decided_in_this_method": false, "net_moment_μB_per_formula_unit": 0.0, "site_moments_μB": {"Gd": [7.1, -7.1]}, "list_of_orders": [{"order": "the ground state's order (spins opposed in none of the Gd–Gd pairs at 4.12 Å and all at 6.00 Å)", "energy_meV_per_magnetic_atom": -0.3}, {"order": "spins opposed in none of the Gd–Gd pairs at 4.12 Å and half at 6.00 Å", "energy_meV_per_magnetic_atom": -0.3}, {"order": "parallel spins", "energy_meV_per_magnetic_atom": 0}, {"order": "spins opposed in half of the Gd–Gd pairs at 4.12 Å and half at 6.00 Å", "energy_meV_per_magnetic_atom": 2.4}, {"order": "spins opposed in all of the Gd–Gd pairs at 4.12 Å and half at 6.00 Å", "energy_meV_per_magnetic_atom": 3.7}]}, "ground_state": {"method": "r²SCAN", "program": "dft", "energy_above_hull_meV_per_atom": 0}, "notes_on_the_results": {"notes": ["By their coarse meshes of k-points, the list's energies can be several meV off.", "Learned potentials relaxed some other structures of this formula and put them higher, and DFT didn't calculate them, so one may still be lower.", "The magnetic order is undecided, since the lowest states are too close to rank with confidence. One of them has a net moment of 7.1 μB per formula unit, and the values are for another. Spins are parallel out to 5.81 Å, and opposed in all of the Gd–Gd pairs at 6.01 Å and in none at 8.22 Å. The spins form alternating (001) layers, 5.3 Å apart.", "This is the lowest state found from five collinear starts. The list's distances and energies, per Gd, are from rougher runs with fewer k-points, on the structure relaxed from parallel spins. With the two compared states relaxed and with the full k-points, this state lies 2.2 meV per Gd below parallel spins."]}}